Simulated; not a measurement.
{"formula": "Ti2Pt3Cu3", "space_group": "R32", "property": "orbital make-up of the electronic states", "method": {"name": "r²SCAN, with Löwdin's projections of the states", "program": "our DFT code", "known_error": "In our tests on 61 crystals, our DFT code and VASP agreed within 0.05 eV on a centre and 1 point on a share nine times in ten, but another choice of orbitals often changes a share by 10 to 60% of itself, and typically moves a centre by 0.1 eV, or by 0.3 for an early metal's d and 0.7 for a metal's p."}, "notes": ["Our DFT code projects the states on free atoms' orbitals, made orthogonal by Löwdin's method, and our own script averages over energy, so counts and shares are approximate.", "A shell's centre is the mean energy of the middle 80% of its filled states, over all its element's atoms, and its marks are the means around their 10% and 90% points. Its count includes its share of the bonds, so a formally empty shell has one too.", "Energies are from the Fermi level, and states are counted down to −12 eV, or −17 for Ti 3d. A shell may have gaps between its marks, so its centre is a mean and needn't be a level. Weight in a distant band can pull a mark far out, and the centre too.", "Densities of states are of both spins, and are converged to about 5%, except beside narrow peaks and in dips. Those at the Fermi level are averaged over about 0.1 eV, so beside a steep edge they take in its tail.", "The rest of the states lies in shells that aren't named, such as most elements' outer s, or in no orbital, as between the atoms. Most metals' empty p shells aren't projected on, so their neighbours' counts and shares take in part of that weight.", "These states are calculated without spin–orbit coupling, which would split Pt 5d."], "structure": {"cell": {"a": 7.033, "c": 8.006}, "sites": [["Ti", "6c", 0, 0, 0.2383], ["Pt", "9d", 0.7113, 0, 0], ["Cu", "9e", 0.2728, 0, 0.5]], "relaxed_in": "r²SCAN", "starting_structure": "a calculated one from the Alexandria database"}, "values": {"filled_shells": {"Ti 3d": {"electrons_per_atom": 2.9, "centre_eV": -2.49, "lower_mark_eV": -5.5, "upper_mark_eV": -0.3}, "Pt 5d": {"electrons_per_atom": 9.0, "centre_eV": -3.91, "lower_mark_eV": -5.8, "upper_mark_eV": -1.7}, "Cu 3d": {"electrons_per_atom": 9.7, "centre_eV": -2.96, "lower_mark_eV": -4.7, "upper_mark_eV": -1.8}}, "states_at_the_fermi_level_per_eV_per_atom": 0.37, "mean_states_per_eV_per_atom_in_ranges_from_the_fermi_level": {"−1.5 to 0 eV": 0.54, "−0.3 to 0 eV": 0.54, "0 to 0.3 eV": 0.26, "0 to 1.5 eV": 0.71}, "shares_at_the_fermi_level_percent": {"Ti 3d": 45, "Pt 5d": 22, "Cu 3d": 9, "the rest": 24}, "states_at_the_fermi_level_per_eV_per_atom_of_its_element": {"Ti 3d": 0.67, "Pt 5d": 0.22, "Cu 3d": 0.092}}, "ground_state": {"method": "r²SCAN", "program": "our DFT code", "energy_above_hull_meV_per_atom": 67, "magnetic_order": "none"}, "notes_on_the_results": {"notes": ["Within 1.5 eV of the Fermi level the density of states, per eV and atom and averaged over about 0.1 eV, is highest (1.78) at +1.35 eV. Within 1.5 eV of the Fermi level it is lowest (0.20) at +0.40 eV."]}, "run_times": {"this_property": ["Our DFT code, r²SCAN single point with density of states (8 atoms, 8×8×8 k-mesh, 14×14×14 k-mesh for the density of states): 30 s on 16 vCPUs (AMD EPYC)."]}}